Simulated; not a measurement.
{"formula": "Cr2Rh3Pt4", "space_group": "C2/m", "property": "Bader charges", "method": {"name": "r²SCAN, with Bader's analysis of the density", "program": "our DFT code", "known_error": "In our tests on over 100 crystals, our DFT code's and VASP's mean charges of an element differed by 0.01 e in the median, and by about 0.3 e at most, in perchlorates, where our DFT code's match a calculation with all the electrons."}, "notes": ["A Bader charge is not an oxidation state: in a salt it's usually smaller, and in an alloy it also counts how the atoms share the space.", "Our own script averages the atoms' charges, and gives any maximum of the density on a bond between two like atoms of a non-metal or metalloid to those atoms.", "Electrons between the atoms, as in an electride, count as an atom's unless the density has a maximum there.", "The values leave out spin–orbit coupling.", "The remaining notes are on the crystal's structure and ground state.", "r²SCAN puts the magnetic metals Cr, Fe and Co too low in energy beside many of their compounds, so one that has been made can seem unstable, most of all where that element is among its competing phases.", "r²SCAN can give a metal moments that are too large, or that the real one lacks, and can choose the wrong order."], "structure": {"cell": {"a": 8.637, "b": 3.859, "c": 8.169, "beta": 108.57}, "sites": [["Cr", "4i", 0.3336, 0, 0.7755], ["Rh", "2a", 0, 0, 0], ["Rh", "4i", 0.3327, 0, 0.4524], ["Pt", "4i", 0.003, 0, 0.6701], ["Pt", "4i", 0.3324, 0, 0.1096]], "relaxed_in": "r²SCAN", "starting_structure": "a calculated one from the Alexandria database"}, "values": {"mean_charges_e": {"Cr": 1.12, "Rh": -0.08, "Pt": -0.5}, "mean_basin_volumes_Å3": {"Cr": 9.5, "Rh": 14.4, "Pt": 16.7}}, "ground_state": {"method": "r²SCAN", "program": "our DFT code", "energy_above_hull_meV_per_atom": 47, "magnetic_order": "antiferromagnetic"}, "run_times": {"this_property": ["Our DFT code, r²SCAN single point with Bader charges (18 atoms, 350 k-points, spin-polarised): 59 s on 16 vCPUs (AMD EPYC)."]}}